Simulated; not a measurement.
{"formula": "PtAu6In", "space_group": "Amm2", "property": "Bader charges", "method": {"name": "r²SCAN, with Bader's analysis of the density", "program": "our DFT code", "known_error": "In our tests on over 100 crystals, our DFT code's and VASP's mean charges of an element differed by 0.01 e in the median, and by about 0.3 e at most, in perchlorates, where our DFT code's match a calculation with all the electrons."}, "notes": ["Sites are numbered by element in the order of the structure's list, and are given only where an element's atoms differ by 0.05 e or more.", "A Bader charge is not an oxidation state: in a salt it's usually smaller, and in an alloy it also counts how the atoms share the space.", "Our own script averages the atoms' charges, and gives any maximum of the density on a bond between two like atoms of a non-metal or metalloid to those atoms.", "Electrons between the atoms, as in an electride, count as an atom's unless the density has a maximum there.", "The values leave out spin–orbit coupling."], "structure": {"cell": {"a": 4.821, "b": 5.857, "c": 9.949}, "sites": [["Pt", "2a", 0, 0, 0], ["Au", "2a", 0, 0, 0.4943], ["Au", "2b", 0.5, 0, 0.6558], ["Au", "4d", 0, 0.2462, 0.7471], ["Au", "4e", 0.5, 0.2497, 0.4048], ["In", "2b", 0.5, 0, 0.1503]], "relaxed_in": "r²SCAN", "starting_structure": "a calculated one from the Alexandria database"}, "values": {"mean_charges_e": {"Pt": -0.32, "Au": -0.11, "In": 0.99}, "charges_of_unlike_sites_e": {"Au1": 0.0, "Au2": -0.13, "Au3": -0.12, "Au4": -0.15}, "mean_basin_volumes_Å3": {"Pt": 18.5, "Au": 17.9, "In": 14.6}}, "ground_state": {"method": "r²SCAN", "program": "our DFT code", "energy_above_hull_meV_per_atom": 65, "magnetic_order": "none"}, "run_times": {"this_property": ["Our DFT code, r²SCAN single point with Bader charges (8 atoms, 600 k-points): 72 s on 4 vCPUs (Intel Xeon)."]}}